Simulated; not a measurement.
{"material": "amorphous Zn₀.₉Hf₀.₁O₁.₁ on GaN", "family": "amorphous insulators on GaN and silicon carbide", "design": {"channel": "GaN", "host": "Zn", "guest": "Hf", "share": 0.1, "nitrogen": 0}, "what": "one cell of amorphous Zn₀.₉Hf₀.₁O₁.₁", "formula": "Hf6Zn58O70", "method": "Quenched from the melt with the learned potential PET-MAD, which also gave the vibrations, and relaxed with its cell in r²SCAN (our DFT code). The gap with vibrations is from one snapshot, so its difference from the gap at rest is noisy. A gap is at Γ. It passes over one filled level for every 20 anions, and up to as many empty ones that are spread over fewer than ten atoms. The optical permittivity is from r²SCAN in VASP.", "check_against_measurements": {"summary": "Barriers for holes were compared with 18 photoemission values from three groups, mostly of simple oxides on GaN. A change of insulator within one group's values was 0.63 eV off, against 1.03 eV for predicting no change, but among the metal oxides alone it was hardly better than predicting no change. Barriers for electrons failed the same check (1.6 eV off, no better than no change), and oxynitrides, the interface's own dipole and the other properties are unchecked.", "properties": {"barrier for holes": {"bar": "missed, with an error in a change of 0.63 eV, where 0.5 was allowed and predicting no change gives 1.03", "least_change_taken_as_resolved": "0.65 eV"}}, "failed": {"barrier for electrons": "an error in a change of 1.63 eV, against a bar of 0.50 and 1.60 for predicting no change"}}, "known_limit": "Against 12 measured cases on GaN and SiC, ten of this method's conduction edges were within about 0.8 eV, as often high as low. MgO's was about 3 eV too low, and that of an oxide of Al and Ti 1.5 eV too high. So a change in the barrier for electrons between insulators was no better than predicting none.", "caveats": ["By our own rule, a cell is partly crystallised if its cations' strongest Bragg peak is over half a perfect crystal's. Glassy ones have 0.15 to 0.4 of it, and some lie between.", "The hybrid's gaps of these glasses can miss those of real films by about 2 eV either way. Silica's is 9.9 eV against a measured 8.9 (Afanas'ev and Stesmans, 2000), and MgO's barriers on GaN are 2.3 eV for holes and 0.1 for electrons, against a measured 1.2 and 2.8 (Supardan and colleagues, 2019)."], "quench_ps": 15.6, "partly_crystallised": false, "density_g_cm3": 5.881, "optical_permittivity_zz": 3.997, "gap_ev": {"r2scan": 1.784, "hse06": 3.002, "dielectric_dependent_pbe0": 3.727, "dielectric_dependent_pbe0_with_vibrations": 3.537}, "cations": {"Hf": {"anions_around": 6.333, "median_bond_angstrom": 2.117}, "Zn": {"anions_around": 3.931, "median_bond_angstrom": 1.978}}, "largest_force_left_ev_angstrom": 0.021, "structure_from_learned_potential": {"lattice_angstrom": [[11.905, 0.0, 0.0], [0.0, 11.905, 0.0], [0.0, 0.0, 11.905]], "sites_fractional": [["Zn", 0.8298, 0.005, 0.1001], ["Zn", 0.3423, 0.3697, 0.4682], ["O", 0.0572, 0.4151, 0.3974], ["O", 0.366, 0.3429, 0.0324], ["O", 0.2195, 0.5259, 0.9215], ["O", 0.7593, 0.6029, 0.1371], ["Zn", 0.0232, 0.435, 0.5684], ["Zn", 0.4105, 0.9064, 0.8516], ["Zn", 0.9774, 0.6831, 0.9157], ["O", 0.0936, 0.8703, 0.5992], ["O", 0.7357, 0.0369, 0.8376], ["Zn", 0.5213, 0.297, 0.0635], ["O", 0.8565, 0.44, 0.5578], ["Zn", 0.0223, 0.9391, 0.4645], ["Zn", 0.6228, 0.8879, 0.1894], ["O", 0.3495, 0.7547, 0.2972], ["Zn", 0.5107, 0.9958, 0.6237], ["O", 0.4974, 0.1728, 0.1664], ["Zn", 0.3832, 0.2237, 0.2744], ["O", 0.7538, 0.4068, 0.3279], ["O", 0.7137, 0.4935, 0.7404], ["O", 0.7083, 0.7801, 0.2853], ["O", 0.8649, 0.718, 0.6805], ["Zn", 0.3874, 0.4807, 0.1294], ["O", 0.3024, 0.5191, 0.4236], ["O", 0.705, 0.8969, 0.0535], ["O", 0.4612, 0.4017, 0.7839], ["Zn", 0.0212, 0.7458, 0.67], ["Zn", 0.1177, 0.523, 0.7821], ["O", 0.748, 0.1411, 0.1598], ["O", 0.2913, 0.7187, 0.5362], ["Zn", 0.7965, 0.7542, 0.0794], ["Hf", 0.066, 0.2342, 0.3876], ["O", 0.0081, 0.4098, 0.7394], ["O", 0.8053, 0.2232, 0.6273], ["Zn", 0.0531, 0.8032, 0.1546], ["Zn", 0.1892, 0.0752, 0.2094], ["Zn", 0.2092, 0.5866, 0.5562], ["Zn", 0.8675, 0.4925, 0.0899], ["O", 0.0516, 0.8052, 0.3432], ["Zn", 0.3929, 0.7635, 0.1361], ["O", 0.2335, 0.4696, 0.6684], ["Zn", 0.8882, 0.1028, 0.8655], ["Zn", 0.2409, 0.6937, 0.8889], ["O", 0.4535, 0.0652, 0.4831], ["Zn", 0.5279, 0.2235, 0.5033], ["Zn", 0.7211, 0.0146, 0.4469], ["Zn", 0.4351, 0.0509, 0.0786], ["O", 0.6726, 0.1744, 0.4228], ["Zn", 0.591, 0.1225, 0.8675], ["O", 0.8669, 0.3313, 0.1035], ["Zn", 0.6115, 0.5546, 0.0926], ["Zn", 0.7212, 0.0953, 0.6823], ["Hf", 0.7644, 0.3133, 0.4828], ["O", 0.3172, 0.822, 0.9601], ["Hf", 0.111, 0.5182, 0.0647], ["O", 0.4956, 0.8135, 0.4569], ["O", 0.2859, 0.9292, 0.443], ["O", 0.4528, 0.63, 0.0768], ["Zn", 0.9171, 0.4748, 0.3292], ["O", 0.8968, 0.2418, 0.3871], ["O", 0.8642, 0.6197, 0.3911], ["O", 0.3275, 0.0734, 0.3018], ["Zn", 0.7029, 0.8819, 0.8895], ["O", 0.3494, 0.2519, 0.5805], ["Zn", 0.6224, 0.5228, 0.6], ["Zn", 0.6127, 0.4134, 0.8476], ["Zn", 0.9883, 0.3602, 0.898], ["Hf", 0.4358, 0.9373, 0.3518], ["O", 0.6225, 0.5572, 0.9308], ["O", 0.0982, 0.6868, 0.8021], ["Zn", 0.7716, 0.2418, 0.0057], ["Zn", 0.2423, 0.9335, 0.0391], ["O", 0.5487, 0.1437, 0.7018], ["Zn", 0.2723, 0.8682, 0.598], ["O", 0.1082, 0.0781, 0.4426], ["O", 0.1733, 0.9113, 0.1814], ["O", 0.4684, 0.3171, 0.3729], ["Zn", 0.2101, 0.8358, 0.3307], ["Zn", 0.8175, 0.265, 0.2438], ["O", 0.2385, 0.5046, 0.1779], ["O", 0.4876, 0.0183, 0.9306], ["O", 0.8648, 0.9425, 0.4333], ["O", 0.6322, 0.7744, 0.7844], ["Zn", 0.5769, 0.4292, 0.3279], ["Zn", 0.4828, 0.6328, 0.917], ["Hf", 0.4142, 0.66, 0.4319], ["Zn", 0.2054, 0.2996, 0.6769], ["O", 0.6867, 0.6766, 0.558], ["O", 0.6756, 0.959, 0.5982], ["O", 0.9779, 0.0735, 0.7375], ["Zn", 0.0106, 0.6801, 0.4243], ["Zn", 0.8374, 0.6057, 0.5622], ["O", 0.0486, 0.6049, 0.5583], ["O", 0.8279, 0.7397, 0.9197], ["Zn", 0.4949, 0.7364, 0.6895], ["O", 0.5615, 0.5927, 0.3576], ["Zn", 0.0036, 0.2258, 0.0888], ["O", 0.3845, 0.6595, 0.8001], ["O", 0.9317, 0.0985, 0.0181], ["Zn", 0.3855, 0.5226, 0.7016], ["Zn", 0.8339, 0.3833, 0.7289], ["O", 0.2679, 0.0918, 0.0556], ["O", 0.0751, 0.1857, 0.2267], ["O", 0.4169, 0.8817, 0.6937], ["O", 0.9028, 0.8591, 0.1546], ["Zn", 0.7358, 0.6396, 0.8245], ["O", 0.275, 0.2622, 0.8184], ["Zn", 0.4223, 0.2435, 0.7336], ["O", 0.5422, 0.4282, 0.1641], ["Zn", 0.7255, 0.6094, 0.2989], ["Zn", 0.2413, 0.2351, 0.9825], ["O", 0.0949, 0.6904, 0.0474], ["O", 0.6038, 0.9825, 0.3257], ["Zn", 0.6232, 0.1345, 0.2637], ["Zn", 0.3302, 0.4101, 0.8873], ["Zn", 0.9639, 0.2047, 0.6523], ["O", 0.4559, 0.9104, 0.1737], ["O", 0.8558, 0.2747, 0.8595], ["O", 0.2515, 0.0452, 0.6385], ["O", 0.6225, 0.271, 0.9386], ["O", 0.4771, 0.5999, 0.5916], ["O", 0.6161, 0.3738, 0.5347], ["O", 0.9654, 0.5175, 0.9573], ["O", 0.0833, 0.2704, 0.571], ["Zn", 0.7354, 0.8131, 0.6504], ["Zn", 0.1054, 0.0131, 0.6802], ["O", 0.1054, 0.3325, 0.0112], ["Zn", 0.1821, 0.4699, 0.3184], ["Zn", 0.8585, 0.8474, 0.309], ["Hf", 0.2797, 0.1057, 0.4837], ["O", 0.2406, 0.2607, 0.3834], ["Zn", 0.6429, 0.7558, 0.4294], ["O", 0.0012, 0.5104, 0.1934]]}, "structure_after_r2scan": {"lattice_angstrom": [[12.232, 0.067, -0.241], [0.067, 11.383, -0.039], [-0.241, -0.039, 12.137]], "sites_fractional": [["Zn", 0.8274, 0.999, 0.1102], ["Zn", 0.3411, 0.3707, 0.4697], ["O", 0.06, 0.4232, 0.3948], ["O", 0.3726, 0.3378, 0.0301], ["O", 0.2194, 0.5299, 0.9225], ["O", 0.7637, 0.5921, 0.1268], ["Zn", 0.0205, 0.4344, 0.565], ["Zn", 0.3834, 0.9412, 0.8357], ["Zn", 0.9781, 0.6887, 0.9135], ["O", 0.0894, 0.8767, 0.5967], ["O", 0.7382, 0.0368, 0.836], ["Zn", 0.5253, 0.2871, 0.0629], ["O", 0.8588, 0.4472, 0.5592], ["Zn", 0.0168, 0.9418, 0.46], ["Zn", 0.6199, 0.8782, 0.1855], ["O", 0.3465, 0.763, 0.3136], ["Zn", 0.5193, 0.9977, 0.6172], ["O", 0.5009, 0.1613, 0.1654], ["Zn", 0.3937, 0.2167, 0.2659], ["O", 0.7707, 0.4242, 0.3269], ["O", 0.7051, 0.4873, 0.7433], ["O", 0.6944, 0.7549, 0.2801], ["O", 0.866, 0.7281, 0.6712], ["Zn", 0.3904, 0.4704, 0.1345], ["O", 0.2902, 0.5252, 0.4327], ["O", 0.6994, 0.8926, 0.053], ["O", 0.4586, 0.4021, 0.7923], ["Zn", 0.0173, 0.7538, 0.6702], ["Zn", 0.114, 0.5146, 0.7845], ["O", 0.749, 0.1394, 0.1659], ["O", 0.2904, 0.7193, 0.5632], ["Zn", 0.7955, 0.7487, 0.0743], ["Hf", 0.0652, 0.2338, 0.3866], ["O", 0.0036, 0.3969, 0.7394], ["O", 0.8123, 0.2262, 0.6251], ["Zn", 0.0451, 0.8018, 0.1657], ["Zn", 0.1936, 0.083, 0.2023], ["Zn", 0.2049, 0.5839, 0.5655], ["Zn", 0.8808, 0.494, 0.0795], ["O", 0.064, 0.8055, 0.341], ["Zn", 0.4045, 0.7376, 0.1739], ["O", 0.2329, 0.4698, 0.6815], ["Zn", 0.8889, 0.0975, 0.8644], ["Zn", 0.2367, 0.7021, 0.8677], ["O", 0.4565, 0.0757, 0.4807], ["Zn", 0.5399, 0.2249, 0.4859], ["Zn", 0.7248, 0.0058, 0.4446], ["Zn", 0.4283, 0.0379, 0.0758], ["O", 0.68, 0.1756, 0.4152], ["Zn", 0.5934, 0.1158, 0.8701], ["O", 0.8712, 0.3291, 0.1056], ["Zn", 0.616, 0.5397, 0.0914], ["Zn", 0.7198, 0.105, 0.6846], ["Hf", 0.7763, 0.315, 0.4784], ["O", 0.263, 0.8652, 0.8999], ["Hf", 0.1187, 0.522, 0.062], ["O", 0.4965, 0.818, 0.4687], ["O", 0.2955, 0.9314, 0.4486], ["O", 0.4519, 0.6234, 0.0801], ["Zn", 0.9324, 0.4865, 0.3163], ["O", 0.8989, 0.243, 0.385], ["O", 0.8803, 0.6419, 0.3815], ["O", 0.3258, 0.0734, 0.3017], ["Zn", 0.7084, 0.8779, 0.8892], ["O", 0.3462, 0.2567, 0.5857], ["Zn", 0.6251, 0.5253, 0.5991], ["Zn", 0.6104, 0.4077, 0.8493], ["Zn", 0.989, 0.3517, 0.8976], ["Hf", 0.4394, 0.9376, 0.3546], ["O", 0.6172, 0.5592, 0.9342], ["O", 0.0878, 0.6844, 0.8003], ["Zn", 0.7778, 0.2348, 0.0058], ["Zn", 0.2202, 0.9209, 0.0322], ["O", 0.5548, 0.1476, 0.7081], ["Zn", 0.2713, 0.8791, 0.6027], ["O", 0.114, 0.0731, 0.4365], ["O", 0.1684, 0.9119, 0.1751], ["O", 0.4561, 0.3194, 0.3709], ["Zn", 0.2103, 0.8574, 0.329], ["Zn", 0.8212, 0.269, 0.2421], ["O", 0.2436, 0.4984, 0.1786], ["O", 0.4784, 0.028, 0.9287], ["O", 0.8639, 0.9322, 0.426], ["O", 0.6374, 0.7738, 0.7767], ["Zn", 0.567, 0.4337, 0.3386], ["Zn", 0.4768, 0.6319, 0.9254], ["Hf", 0.4032, 0.6653, 0.4534], ["Zn", 0.2088, 0.2913, 0.6747], ["O", 0.691, 0.6704, 0.545], ["O", 0.6784, 0.9664, 0.594], ["O", 0.0012, 0.0919, 0.7623], ["Zn", 0.0316, 0.683, 0.4293], ["Zn", 0.8437, 0.6191, 0.5483], ["O", 0.049, 0.6058, 0.5631], ["O", 0.8274, 0.7379, 0.9176], ["Zn", 0.492, 0.7444, 0.704], ["O", 0.5261, 0.593, 0.3665], ["Zn", 0.0043, 0.2236, 0.0886], ["O", 0.3844, 0.6666, 0.8069], ["O", 0.9158, 0.0974, 0.0206], ["Zn", 0.3843, 0.5251, 0.7052], ["Zn", 0.8307, 0.3863, 0.7294], ["O", 0.2687, 0.0872, 0.0586], ["O", 0.075, 0.1887, 0.2274], ["O", 0.4209, 0.8963, 0.6907], ["O", 0.8935, 0.8483, 0.1677], ["Zn", 0.7274, 0.6345, 0.8302], ["O", 0.2783, 0.2554, 0.818], ["Zn", 0.423, 0.2407, 0.7335], ["O", 0.5481, 0.421, 0.1736], ["Zn", 0.743, 0.5903, 0.287], ["Zn", 0.2437, 0.2292, 0.9764], ["O", 0.0915, 0.6993, 0.047], ["O", 0.6041, 0.9722, 0.3267], ["Zn", 0.6289, 0.1269, 0.2601], ["Zn", 0.3299, 0.4096, 0.888], ["Zn", 0.9723, 0.2226, 0.6708], ["O", 0.4562, 0.8992, 0.1775], ["O", 0.8515, 0.2771, 0.861], ["O", 0.2467, 0.0539, 0.6378], ["O", 0.6279, 0.2683, 0.9468], ["O", 0.4798, 0.6005, 0.604], ["O", 0.6242, 0.3823, 0.5079], ["O", 0.9733, 0.5162, 0.9541], ["O", 0.0823, 0.2697, 0.5691], ["Zn", 0.7301, 0.8115, 0.6445], ["Zn", 0.1079, 0.016, 0.6879], ["O", 0.1077, 0.3253, 0.0087], ["Zn", 0.1867, 0.4634, 0.3156], ["Zn", 0.8485, 0.8124, 0.3177], ["Hf", 0.281, 0.1108, 0.4841], ["O", 0.233, 0.265, 0.3904], ["Zn", 0.6234, 0.7322, 0.4156], ["O", 0.0115, 0.5169, 0.1857]]}, "run_times": ["r²SCAN and HSE06 on the channel's crystal in our DFT code (4 atoms): 11 s on 16 vCPUs (Intel Xeon).", "melt, quench and vibrations of the glass with PET-MAD, 6 runs (134 atoms): 1,139 to 3,505 s each on 4 vCPUs (AMD EPYC, Intel Xeon).", "r²SCAN relaxation of the glass in our DFT code, 6 runs (134 atoms): 157 to 312 s each on 16 vCPUs (AMD EPYC, Intel Xeon).", "levels of the glass in our DFT code, once with HSE06 and twice with dielectric-dependent PBE0, 6 runs (134 atoms): 590 to 1,061 s each on 16 vCPUs (AMD EPYC, Intel Xeon).", "melt and quench of the insulator on the channel with PET-MAD, 10 runs (318 atoms): 1,080 to 5,037 s each on 16 vCPUs (AMD EPYC, Intel Xeon).", "r²SCAN relaxation of the stack in our DFT code, 10 runs (408 atoms): 407 to 1,133 s each on 16 vCPUs (AMD EPYC, Intel Xeon)."]}